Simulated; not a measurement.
{"formula": "MgRuB", "space_group": "Fddd", "property": "electric field gradients and quadrupole couplings", "method": {"name": "r²SCAN", "program": "dft", "known_error": "In our tests on 74 crystals, 83 quadrupole couplings of various elements lay typically 10% from the measured ones, and within 25% four times in five, though small ones can be far off."}, "notes": ["The gradients are for atoms at rest. Vzz is the tensor's principal value of largest size. A coupling is the size of eQVzz/h, for the isotope's tabulated quadrupole moment Q (Stone, IAEA, INDC(NDS)-0833, 2021)."], "caution": "Some of these results are doubtful; see the notes after them.", "values": {"sites": {"Mg": {"Vzz_1e21_V_per_m2": 2.83, "asymmetry": 0.54, "isotope": "25Mg", "quadrupole_coupling_size_MHz": 13.6, "highest_NQR_line_MHz": 3.88}, "Ru": {"Vzz_1e21_V_per_m2": 8.63, "asymmetry": 0.36, "isotope": "101Ru", "quadrupole_coupling_size_MHz": 96.0, "highest_NQR_line_MHz": 28.1}, "B": {"Vzz_1e21_V_per_m2": -1.08, "asymmetry": 0.85, "Vzz_axis": "at 23° to its shortest bond (to Ru)", "isotope": "11B", "quadrupole_coupling_size_MHz": 1.06, "highest_NQR_line_MHz": 0.593}}}, "structure": {"origin_choice": 2, "cell": {"a": 6.508, "b": 9.332, "c": 10.305}, "sites": [["Mg", "16c", 0, 0, 0], ["Ru", "16g", 0.125, 0.125, 0.4882], ["B", "16f", 0.125, 0.4532, 0.125]], "relaxed_in": "r²SCAN", "starting_structure": "a calculated one, made by putting other elements into a structure from the Materials Project or the Crystallography Open Database and relaxing it with the learned potential PET-OMat"}, "ground_state": {"method": "r²SCAN", "program": "dft", "energy_above_hull_meV_per_atom": 23, "magnetic_order": "none"}, "notes_on_the_results": {"notes": ["By Löwdin's projections, B's p orbital along the axis of Vzz holds 0.96 electrons, and the two across it 0.93 each on average. These counts move charge from anions to cations, so they compare only between sites with like neighbours, and to about 0.03 electron. In our tests an imbalance of under 0.2 electron followed the gradient poorly.", "At Mg and Ru, a coarser mesh of k-points may change the gradient by up to a quarter, or by 0.04 × 10²¹ V/m² where it is small.", "Where the asymmetry is near 1, Vzz's sign and axis say little."]}, "run_times": {"this_property": ["r²SCAN single point with electric field gradients (12 atoms, 1,215 k-points): 11 s on 16 vCPUs (AMD EPYC).", "r²SCAN single point with electric field gradients (12 atoms, 576 k-points): 20 s on 4 vCPUs (AMD EPYC).", "r²SCAN single point (12 atoms, 576 k-points): 29 s on 4 vCPUs (AMD EPYC).", "Together these used 6.2 vCPU-minutes."]}}